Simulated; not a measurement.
{"formula": "LiPbP3O9", "space_group": "P-1", "property": "vacancy", "of": {"defect": "Pb vacancy", "charge": 0}, "method": {"name": "r²SCAN supercell, relaxed in a fixed cell", "program": "dft", "known_error": "In 25 pure metals the vacancy's energy was 0.3 eV from the measured one on average and up to 1.1 eV off, and five vacancies other than O's in compounds with a gap were 0.2 to 1.1 eV too low; no alloy or metallic compound was checked, and of magnetic compounds only two oxides, whose O vacancies were 0.3 and 0.9 eV too high."}, "notes": ["It is in a supercell of 112 atoms that repeats every 11.6 Å.", "In the compound the chemical potential of Pb is at most its element's, and wherever it is lower, the vacancy costs less by as much.", "Only the neutral defect was calculated, though in a crystal with a gap a charged one may cost less.", "The values leave out spin–orbit coupling.", "The remaining notes are on the crystal's structure and ground state.", "The gap in r²SCAN is typically 20 to 30% too narrow, by our tests.", "With spin–orbit coupling a gap in r²SCAN is usually too narrow, so it needn't be nearer the real one than the gap without."], "caution": "Some of these results are doubtful; see the notes after them.", "structure": {"cell": {"a": 6.793, "b": 7.267, "c": 7.432, "alpha": 83.64, "beta": 79.53, "gamma": 82.07}, "sites": [["Li", "2i", 0.04, 0.1739, 0.1724], ["Pb", "2i", 0.4754, 0.7699, 0.8476], ["P", "2i", 0.0857, 0.6132, 0.2163], ["P", "2i", 0.2664, 0.842, 0.4395], ["P", "2i", 0.3489, 0.2808, 0.7719], ["O", "2i", 0.1262, 0.7464, 0.0491], ["O", "2i", 0.1415, 0.4098, 0.2027], ["O", "2i", 0.1494, 0.3517, 0.6924], ["O", "2i", 0.18, 0.6675, 0.3829], ["O", "2i", 0.2047, 0.8498, 0.6417], ["O", "2i", 0.233, 0.0095, 0.3103], ["O", "2i", 0.3243, 0.1138, 0.908], ["O", "2i", 0.4332, 0.4334, 0.8417], ["O", "2i", 0.4922, 0.2255, 0.5839]], "relaxed_in": "r²SCAN", "starting_structure": "a measured one from the Crystallography Open Database"}, "values": {"formation_energy_with_its_atom_put_in_its_element_eV": 7.14, "element_as": "fcc Pb (space group Fm-3m)", "change_of_net_moment_muB": 0.0}, "ground_state": {"method": "r²SCAN", "program": "dft", "energy_above_hull_meV_per_atom": 1, "magnetic_order": "none"}, "notes_on_the_results": {"notes": ["With no atom moved, it would take 8.19 eV in a run without spin, and perhaps far less with spin.", "Relaxing moves the nearest atoms: 8 O by between 0.14 Å inwards and 0.51 Å outwards. The distances that shorten by 0.4 Å or more, to under 3.6 Å, are 1 O–Pb from 2.72 to 2.15 Å, 1 Li–O from 3.62 to 3.14 Å, 1 O–O from 3.30 to 2.89 Å, 1 O–O from 3.51 to 3.07 Å, 1 O–O from 3.97 to 3.48 Å and 1 O–O from 4.43 to 3.57 Å.", "The crystal's gap in r²SCAN is 5.24 eV, and the vacancy leaves 2.0 empty states in it, about 0.6 eV above the valence band.", "Many real oxides, nitrides and halides trap a hole on one or two anions beside a cation's vacancy, and a functional without exact exchange tends to spread it. So such a vacancy's empty levels may lie much deeper in the gap, and nothing here shows that it is a shallow acceptor.", "A learned potential (PET-OMat) gave DFT its first guess, and found no other low minimum by pushing the atoms around this vacancy. From the undistorted crystal, DFT reached the same energy. Four further starting structures for DFT had a new bond between two of the vacancy's anions. Those gave no clearly lower form."]}, "run_times": {"this_property": ["The learned potential PET-OMat, relaxations of a supercell with a vacancy (111 atoms, 1 defect position): 7.1 min on 16 vCPUs (AMD EPYC).", "r²SCAN relaxation in a fixed cell, 7 runs (8 k-points): from 55 s (112 atoms, 8 steps) to 3.8 min (111 atoms, 22 steps) on 16 vCPUs, summing to 17 min.", "r²SCAN single point, 16 runs: from 7 s (28 atoms, 32 k-points) to 57 s (111 atoms, 8 k-points, spin-polarised) on 16 vCPUs, summing to 11 min.", "Together these used 9.4 vCPU-hours.", "Its runs, timed or not, include those on the perfect crystal, but not any shared ones behind its element's energy."]}}